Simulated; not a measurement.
{"material": "P6₃/mmc Zr(0001) on P6₃/mmc Co(0001)", "family": "joints between two conductors", "design": {"substrate": "Co", "film": "Zr", "fit": 1}, "method": "One abrupt interface between two stoichiometric slabs in vacuum, at 0 K, with the film strained to the substrate. Indices are on the axes of each space group's standard setting. Each crystal was relaxed beforehand in r²SCAN+rVV10 in VASP. The learned potential PET-MAD ranked its faces and endings, and with D3 chose the arrangement, and but for magnetic metals and some other magnets set the film's thinning and inner displacements and each slab's far face, which DFT holds as they are. r²SCAN+rVV10 in our DFT code (PAW, 480 eV, dipole correction) relaxed up to 6 Å on each side of the interface, and the same atoms of each slab alone, for up to three pairs of endings. The values are those of the pair with the highest work of separation less the cost of its two cuts, which is the potential's less what the bare slabs gain in DFT.", "check_against_measurements": {"summary": "The works were compared with published values for 30 pairs. The 6 pairs of solid elements, whose values rest on estimated surface energies, were 0.27 J/m² off (root mean square), but the 24 of a metal on a carbide, nitride or boride, mostly measured as liquid drops and then raised by 28% (the median by which the solid metals' calculated surface energies exceed their liquids' measured surface tensions), were 1.3 J/m² too high on average, and their differences hardly beat predicting none (1.15 against 1.26 J/m²). The work functions of 41 faces, nearly all of elements, were 0.31 eV off, and 0.11 eV too low on average. Works between other compounds, and the distance, are unchecked. About a fifth of the library was added after this comparison: most of its magnets, ordered alloys and semimetals, every crystal of over 24 atoms, and those with Pr, Nd or a noble gas.", "properties": {"work of separation": {"bar": "missed, with an error in a change of 1.18 J/m², against a bar of 0.45 and 1.44 for predicting no change", "least_change_taken_as_resolved": "1.45 J/m²"}, "contact potential": {"bar": "missed, with an error in a change of 0.41 eV, against a bar of 0.30 and 0.82 for predicting no change", "least_change_taken_as_resolved": "0.45 eV"}}}, "warnings": ["Nothing tests how far the two crystals would react in time, or whether this interface could be grown. Other faces, endings or oxygen contents can give very different values."], "substrate": {"formula": "Co", "space_group": "P6_3/mmc", "lattice_lengths_A": [2.466, 2.466, 4.003], "face": "(0001)", "cells_in_the_ending": 1, "outer_planes_before_relaxing": "Co, Co at 2.0 Å", "bare_work_function_eV": 5.07}, "film": {"formula": "Zr", "space_group": "P6_3/mmc", "lattice_lengths_A": [3.236, 3.236, 5.14], "face": "(0001)", "cells_in_the_ending": 1, "outer_planes_before_relaxing": "Zr, Zr at 2.6 Å", "note": "The lattice lengths are the unstrained crystal's, and the bare levels the strained film's.", "bare_work_function_eV": 4.38}, "fit": "4 cells of Zr(0001) on 7 of Co(0001), with [1-210] along [5-4-10], in 36.9 Å² and 62 atoms; the film is strained by +0.8% and +0.8% in the plane and −0.5% along its normal", "values": {"work_of_separation_J_per_m2": 4.4, "shortest_distance_across_A": 2.49, "contact_potential_eV": -0.69}, "standard_errors": {}, "definitions": {"work_of_separation_J_per_m2": "The energy to part the interface into two relaxed slabs, with the film still strained.", "shortest_distance_across_A": "The shortest distance between an atom of the substrate and one of the film.", "contact_potential_eV": "The film's work function less the substrate's, on the bare faces that join."}, "search": ["the learned potential PET-MAD, with D3's dispersion, relaxed 32 placings, and has a work of separation of 5.39 J/m² for this one", "Co ends, before relaxing and in one cell of its face, in Co, Co at 2.0 Å", "Zr ends, before relaxing and in one cell of its face, in Zr, Zr at 2.6 Å", "the potential has no spin, and was given Ni in place of Co", "in the search, ferromagnetic Co kept its bulk's structure throughout"], "other_endings": [], "bonding": "shortest distance across 2.49 Å (Zr–Co, the film's atom first); contacts within 1.17 times their covalent radii and 0.7 Å of both atoms' shortest: Zr–Co 32.5 per nm² at 2.49–2.95 Å", "structure": {"cell_A": [[-1.233, 6.408, 0.0], [-4.933, -4.272, 0.0], [0.0, 0.0, 35.84]], "symbols": "Co Co Co Co Co Co Co Co Co Co Co Co Co Co Co Co Co Co Co Co Co Co Co Co Co Co Co Co Co Co Co Co Co Co Co Co Co Co Co Co Co Co Zr Zr Zr Zr Zr Zr Zr Zr Zr Zr Zr Zr Zr Zr Zr Zr Zr Zr Zr Zr", "substrate_atoms": 42, "positions_from_the_learned_potential_A": [[-3.7, -0.71, 6.77], [-2.47, -1.42, 8.77], [-3.7, -0.71, 10.77], [-2.47, -1.42, 12.77], [-3.7, -0.71, 14.77], [-2.47, -1.42, 16.78], [-4.93, 1.42, 6.77], [-3.7, 0.71, 8.77], [-4.93, 1.42, 10.77], [-3.7, 0.71, 12.77], [-4.93, 1.42, 14.77], [-3.7, 0.71, 16.78], [-2.47, 1.42, 6.77], [-1.23, 0.71, 8.77], [-2.47, 1.42, 10.77], [-1.23, 0.71, 12.77], [-2.47, 1.42, 14.77], [-1.23, 0.71, 16.78], [-3.7, 3.56, 6.77], [-2.47, 2.85, 8.77], [-3.7, 3.56, 10.77], [-2.47, 2.85, 12.77], [-3.7, 3.56, 14.77], [-2.47, 2.85, 16.78], [-4.93, -2.85, 6.77], [-4.93, 2.85, 8.77], [-4.93, -2.85, 10.77], [-4.93, 2.85, 12.77], [-4.93, -2.85, 14.77], [-4.93, 2.85, 16.78], [-1.23, 3.56, 6.77], [-4.93, -1.42, 8.77], [-1.23, 3.56, 10.77], [-4.93, -1.42, 12.77], [-1.23, 3.56, 14.77], [-4.93, -1.42, 16.78], [-1.23, -0.71, 6.77], [-1.23, 4.98, 8.77], [-1.23, -0.71, 10.77], [-1.23, 4.98, 12.77], [-1.23, -0.71, 14.77], [-1.23, 4.98, 16.78], [-4.94, -2.79, 29.07], [-1.86, 1.14, 26.66], [-4.94, -2.77, 24.05], [-1.86, 1.16, 21.52], [-4.96, -2.78, 18.93], [-3.09, 2.55, 29.07], [-4.94, 2.21, 26.66], [-3.09, 2.57, 24.05], [-4.96, 2.2, 21.52], [-3.19, 2.57, 18.98], [-5.56, 0.42, 29.07], [-2.47, 4.34, 26.66], [-5.56, 0.43, 24.05], [-2.47, 4.35, 21.52], [-5.51, 0.38, 18.98], [-2.47, -0.65, 29.07], [-4.32, -1.0, 26.66], [-2.48, -0.64, 24.05], [-4.3, -1.01, 21.52], [-2.46, -0.56, 18.96]], "relaxed_positions_A": [[-3.7, -0.71, 6.77], [-2.47, -1.42, 8.77], [-3.7, -0.71, 10.77], [-2.46, -1.43, 12.73], [-3.69, -0.7, 14.8], [-2.49, -1.51, 16.71], [-4.93, 1.42, 6.77], [-3.7, 0.71, 8.77], [-4.93, 1.42, 10.77], [-3.7, 0.71, 12.73], [-4.92, 1.42, 14.8], [-3.7, 0.72, 16.81], [-2.47, 1.42, 6.77], [-1.23, 0.71, 8.77], [-2.47, 1.42, 10.77], [-1.23, 0.72, 12.74], [-2.48, 1.41, 14.79], [-1.27, 0.69, 16.83], [-3.7, 3.56, 6.77], [-2.47, 2.85, 8.77], [-3.7, 3.56, 10.77], [-2.46, 2.84, 12.73], [-3.71, 3.55, 14.76], [-2.39, 2.85, 16.67], [-4.93, -2.85, 6.77], [-4.93, 2.85, 8.77], [-4.93, -2.85, 10.77], [-4.94, 2.84, 12.74], [-4.93, -2.85, 14.86], [-4.91, 2.81, 16.82], [-1.23, 3.56, 6.77], [-4.93, -1.42, 8.77], [-1.23, 3.56, 10.77], [-4.92, -1.43, 12.74], [-1.21, 3.56, 14.74], [-4.92, -1.36, 16.82], [-1.23, -0.71, 6.77], [-1.23, 4.98, 8.77], [-1.23, -0.71, 10.77], [-1.23, 4.98, 12.73], [-1.25, -0.7, 14.76], [-1.29, 5.02, 16.66], [-4.95, -2.79, 29.15], [-1.87, 1.13, 26.74], [-4.95, -2.78, 24.13], [-1.86, 1.16, 21.58], [-4.94, -2.75, 19.07], [-3.1, 2.55, 29.15], [-4.95, 2.2, 26.74], [-3.1, 2.56, 24.13], [-4.95, 2.21, 21.58], [-3.12, 2.55, 19.04], [-5.57, 0.41, 29.15], [-2.48, 4.34, 26.74], [-5.57, 0.43, 24.13], [-2.49, 4.35, 21.57], [-5.54, 0.45, 19.04], [-2.49, -0.66, 29.15], [-4.33, -1.0, 26.74], [-2.49, -0.64, 24.13], [-4.33, -0.98, 21.58], [-2.5, -0.59, 19.06]], "largest_force_eV_per_A": 0.031}, "run_times": ["structure search with the learned potential PET-MAD and D3 (62 atoms): 64 s on 16 vCPUs (AMD EPYC).", "r²SCAN+rVV10 relaxation of a slab in our DFT code, 2 runs (42 to 62 atoms): 163 to 1,448 s each on 16 vCPUs (AMD EPYC, Intel Xeon).", "r²SCAN+rVV10 single point of a slab in our DFT code, 2 runs (42 to 62 atoms): 223 to 1,542 s each on 16 vCPUs (AMD EPYC, Intel Xeon).", "r²SCAN+rVV10 relaxation of a slab in our DFT code (20 atoms): 129 s on 16 vCPUs (Intel Xeon).", "r²SCAN+rVV10 single point of a slab in our DFT code (20 atoms): 47 s on 16 vCPUs (Intel Xeon)."]}